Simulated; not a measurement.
{"formula": "LaCuIn5", "space_group": "P4/mmm", "property": "plasma frequency and Fermi velocity", "method": {"name": "r²SCAN", "program": "The DFT code and BoltzTraP2 26.3.1", "known_error": "In our tests on 28 metals, its plasma frequencies missed the measured ones by 13% in the median and were mostly too high, most of all in the magnets Fe and FeSn, at 1.7 and 2.6 times the measured."}, "notes": ["BoltzTraP2 interpolated the bands from 1890 irreducible k-points. The sums over the Fermi surface are at 300 K, without spin–orbit coupling. The plasma frequency is Drude's, unscreened. All electrons are taken to have one mean free path λ, which isn't calculated. Correlations that make electrons heavier are left out."], "structure": {"cell": {"a": 4.759, "c": 7.576}, "sites": [["La", "1a", 0, 0, 0], ["Cu", "1b", 0, 0, 0.5], ["In", "1c", 0.5, 0.5, 0], ["In", "4i", 0, 0.5, 0.306]], "relaxed_in": "r²SCAN", "starting_structure": "a calculated one from the Alexandria database"}, "values": {"plasma_frequency_eV": 5.44, "rms_fermi_velocity_1e5_m_per_s": 8.09, "resistivity_times_mean_free_path_1e-16_ohm_m2": 14.5, "lowest_plasma_frequency_eV": 5.01, "highest_plasma_frequency_eV": 5.64, "resistivity_times_mean_free_path_along_best_axis_1e-16_ohm_m2": 13.9, "resistivity_times_mean_free_path_along_worst_axis_1e-16_ohm_m2": 16.0}, "ground_state": {"method": "r²SCAN", "program": "dft", "energy_above_hull_meV_per_atom": 25, "magnetic_order": "none"}, "notes_on_the_results": {"notes": ["The plasma frequency is 5.64 eV in the ab plane and 5.01 along c, with a root mean square of 5.44. On their own k-mesh, these sums have 0.42 states per eV and atom at the Fermi level.", "The resistivity times λ is 13.9 × 10⁻¹⁶ Ω m² in the ab plane and 16.0 along c, with a harmonic mean of 14.5."]}, "run_times": {"this_property": ["r²SCAN single point with band energies, 2 runs (7 atoms, 256 k-points): 13 s (bands at 50 k-points) and 15 s (bands at 126 k-points) on 4 vCPUs (AMD EPYC).", "r²SCAN single point with band energies, 7 runs (7 atoms, 256 k-points): from 10 s (bands at 292 k-points) to 43 s (bands at 1,890 k-points) on 16 vCPUs, summing to 2.0 min.", "BoltzTraP2, band interpolation and Boltzmann transport, 5 runs (7 atoms, 4 bands): from 6 s (50 irreducible k-points) to 34 s (1,890 irreducible k-points) on 4 vCPUs (AMD EPYC), summing to 73 s.", "Together these used 40 vCPU-minutes."]}}